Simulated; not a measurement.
{"formula": "HfZrN2", "space_group": "P6_3/mmc", "property": "Bader charges", "method": {"name": "r²SCAN, with Bader's analysis of the density", "program": "our DFT code", "known_error": "In our tests on over 100 crystals, our DFT code's and VASP's mean charges of an element differed by 0.01 e in the median, and by about 0.3 e at most, in perchlorates, where our DFT code's match a calculation with all the electrons."}, "notes": ["A Bader charge is not an oxidation state: in a salt it's usually smaller, and in an alloy it also counts how the atoms share the space.", "Our own script averages the atoms' charges, and gives any maximum of the density on a bond between two like atoms of a non-metal or metalloid to those atoms.", "Electrons between the atoms, as in an electride, count as an atom's unless the density has a maximum there.", "The values leave out spin–orbit coupling."], "caution": "The crystal's structure or ground state is in some doubt; see the notes after the results.", "structure": {"cell": {"a": 3.193, "c": 10.766}, "sites": [["Hf", "2a", 0, 0, 0], ["Zr", "2c", "1/3", "2/3", 0.25], ["N", "4f", "1/3", "2/3", 0.6151]], "relaxed_in": "r²SCAN", "starting_structure": "a calculated one from the Alexandria database"}, "values": {"mean_charges_e": {"Hf": 2.22, "Zr": 1.63, "N": -1.92}, "mean_basin_volumes_Å3": {"Hf": 10.5, "Zr": 13.1, "N": 12.0}}, "ground_state": {"method": "r²SCAN", "program": "our DFT code", "energy_above_hull_meV_per_atom": 0, "magnetic_order": "none"}, "notes_on_the_results": {"notes": ["The remaining notes are on the crystal's structure and ground state.", "The ground state's bands, in r²SCAN, touch or overlap only slightly, and that functional can close a real gap."]}, "run_times": {"this_property": ["Our DFT code, r²SCAN single point with Bader charges (8 atoms, 1,280 k-points): 13 s on 4 vCPUs (AMD EPYC)."]}}